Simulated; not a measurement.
{"series": "Exchange of hydroxide, oxide or water for C₅H₈O₂, to give Hf(IV) with n × acetylacetonate, at a net charge of 0", "what_changes": "the number of ligands, n", "about": "These values are gathered from the members' own records, and the series may have further members that aren't given here. A pair of members is compared in the methods that have both. The methods disagree on it if two put it in opposite orders, each by more than any stated margin, and it's otherwise too close to tell if one is within that margin. Signs are counted likewise. A percentage is null where the mean size is within the margin. Agreement between methods doesn't show that they're right.", "quantities": [{"quantity": "log₁₀ K of exchange, with 12 outer waters", "methods_and_checks": ["Single points in def2-TZVPD and SMD water, with any CCSD(T) in a local approximation (DLPNO) and near its basis limit, on B3LYP-D4's structures and vibrations of the lowest forms that a learned potential proposed, at 25 °C. Any CCSD(T) has ωB97M-V's outer waters. All methods share their arrangements, which scatter by about 6 kJ/mol a solute, so small differences between members may be chance. We found too few measured constants of this sort to check it. As a rough guide, this is the check of our binding constants. Against 553 binding constants that were measured, or follow from measured constants, ωB97M-V's values with 12 outer waters were 2.5 powers of ten off on average (50% of their mean size), with a mean error of +1.8."], "members": [{"member": "n = 1", "note": "[Hf(OH)₄(H₂O)₂] + C₅H₈O₂ ⇌ [Hf(C₅H₇O₂)(OH)₃(H₂O)] + 2 H₂O.", "ωB97M-V": 7.2, "PBE0-D3(BJ)": 9.8, "r²SCAN-D4": 10.1, "CCSD(T)": 6.4}, {"member": "n = 2", "note": "[Hf(C₅H₇O₂)(OH)₃(H₂O)] + C₅H₈O₂ ⇌ [Hf(C₅H₇O₂)₂(OH)₂(H₂O)] + H₂O.", "ωB97M-V": 6.0, "PBE0-D3(BJ)": 5.4, "r²SCAN-D4": 7.5}], "agreement": {"margin": 0.5, "all methods": {"on_each_member's_sign": {"agree": 2, "disagree": 0}, "on_each_pair's_order": {"agree": 1, "disagree": 0}}, "PBE0-D3(BJ) against ωB97M-V": {"on_each_member's_sign": {"agree": 2, "disagree": 0}, "on_each_pair's_order": {"agree": 1, "disagree": 0}, "mean_difference": 1.0, "mean_absolute_difference_as_percent_of_the_mean_size": 24.2, "mean_absolute_difference_in_changes_between_members_as_percent_of_their_mean_size": 266.7}, "r²SCAN-D4 against ωB97M-V": {"on_each_member's_sign": {"agree": 2, "disagree": 0}, "on_each_pair's_order": {"agree": 1, "disagree": 0}, "mean_difference": 2.2, "mean_absolute_difference_as_percent_of_the_mean_size": 33.3, "mean_absolute_difference_in_changes_between_members_as_percent_of_their_mean_size": 116.7}}}, {"quantity": "log₁₀ K of exchange, with no outer waters", "methods_and_checks": ["Single points in def2-TZVPD and SMD water, with any CCSD(T) in a local approximation (DLPNO) and near its basis limit, on B3LYP-D4's structures and vibrations of the lowest forms that a learned potential proposed, at 25 °C. Each species' form was chosen by ωB97M-V, allowing for outer waters, and so needn't be its lowest without them, or in another method. We found too few measured constants of this sort to check it. As a rough guide, this is the check of our binding constants. Against 553 binding constants that were measured, or follow from measured constants, ωB97M-V's values with no outer waters were 9.3 powers of ten off on average (185% of their mean size), with a mean error of +9.3."], "members": [{"member": "n = 1", "note": "[Hf(OH)₄(H₂O)₂] + C₅H₈O₂ ⇌ [Hf(C₅H₇O₂)(OH)₃(H₂O)] + 2 H₂O.", "ωB97M-V": 7.8, "PBE0-D3(BJ)": 9.7, "r²SCAN-D4": 10.0, "LC-ωPBE-D3(BJ)": 7.1, "CCSD(T)": 7.1}, {"member": "n = 2", "note": "[Hf(C₅H₇O₂)(OH)₃(H₂O)] + C₅H₈O₂ ⇌ [Hf(C₅H₇O₂)₂(OH)₂(H₂O)] + H₂O.", "ωB97M-V": 3.0, "PBE0-D3(BJ)": 3.4, "r²SCAN-D4": 5.2, "LC-ωPBE-D3(BJ)": 1.0}], "agreement": {"margin": 0.5, "all methods": {"on_each_member's_sign": {"agree": 2, "disagree": 0}, "on_each_pair's_order": {"agree": 1, "disagree": 0}}, "PBE0-D3(BJ) against ωB97M-V": {"on_each_member's_sign": {"agree": 2, "disagree": 0}, "on_each_pair's_order": {"agree": 1, "disagree": 0}, "mean_difference": 1.15, "mean_absolute_difference_as_percent_of_the_mean_size": 21.3, "mean_absolute_difference_in_changes_between_members_as_percent_of_their_mean_size": 31.2}, "r²SCAN-D4 against ωB97M-V": {"on_each_member's_sign": {"agree": 2, "disagree": 0}, "on_each_pair's_order": {"agree": 1, "disagree": 0}, "mean_difference": 2.2, "mean_absolute_difference_as_percent_of_the_mean_size": 40.7, "mean_absolute_difference_in_changes_between_members_as_percent_of_their_mean_size": 0.0}, "LC-ωPBE-D3(BJ) against ωB97M-V": {"on_each_member's_sign": {"agree": 2, "disagree": 0}, "on_each_pair's_order": {"agree": 1, "disagree": 0}, "mean_difference": -1.35, "mean_absolute_difference_as_percent_of_the_mean_size": 25.0, "mean_absolute_difference_in_changes_between_members_as_percent_of_their_mean_size": 27.1}}}, {"quantity": "the product's shortest bond from the centre to that ligand, in Å", "methods_and_checks": ["B3LYP-D4 in C-PCM water, with no outer waters. Each species' form was chosen by ωB97M-V, allowing for outer waters, and so needn't be its lowest without them, or in another method."], "members": [{"member": "n = 1", "note": "In [Hf(C₅H₇O₂)(OH)₃(H₂O)].", "B3LYP-D4": 2.17}, {"member": "n = 2", "note": "In [Hf(C₅H₇O₂)₂(OH)₂(H₂O)].", "B3LYP-D4": 2.153}]}]}